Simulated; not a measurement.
{"formula": "Mo3Al2C", "space_group": "P4_132", "property": "surface energy and work function", "of": {"face": "(1 0 0)", "termination": "half a plane of MoC, with Al at 0.40 Å beneath it as cut"}, "method": {"name": "r²SCAN on a slab", "program": "dft", "known_error": "In our r²SCAN tests, work functions were 0.2 eV too low on average and up to 0.7 (37 faces of 16 crystals), and five elements' mean surface energies within 21% of measurement; compounds' are untested."}, "notes": ["The surface stress is rough: in our test on one face of a metal, it went from 0.8 to 1.9 N/m with the mesh and the thickness.", "The cut leaves half of one plane on each side, and a face that ends in a whole plane can have very different values.", "The cut breaks 31.9 Mo–Al (2.82 to 2.91 Å), 17.0 Mo–Mo (2.87 to 2.91 Å), 8.5 Mo–C (2.15 Å) and 6.4 Al–Al (2.55 Å) bonds per nm², for the two new faces together.", "The slab is bare and stoichiometric. A learned potential (PET-OMat) chose its cut and starting positions, from which r²SCAN relaxed it. A reconstruction may have been missed, and no other thickness was tried."], "caution": "Some of these results are doubtful; see the notes after them.", "values": {"surface_energy_J_per_m2": 2.51, "work_function_eV": 4.19, "tensile_surface_stress_averaged_over_directions_N_per_m": 1.6, "outer_atoms_move_out_from_slab_middle_A": {"C": -0.75, "Mo": -0.31}}, "structure": {"cell": {"a": 6.853}, "sites": [["Mo", "12d", 0.125, 0.2015, 0.4515], ["Al", "8c", 0.0668, 0.0668, 0.0668], ["C", "4a", 0.375, 0.375, 0.375]], "relaxed_in": "r²SCAN", "starting_structure": "a calculated one from the Materials Project", "slab": {"atoms": 96, "thickness_A": 13.7, "surface_cell": {"a": 9.69, "b": 9.69, "gamma": 90.0}}}, "ground_state": {"method": "r²SCAN", "program": "dft", "energy_above_hull_meV_per_atom": 61, "magnetic_order": "none"}, "notes_on_the_results": {"notes": ["Relaxing forms new Al–C bonds of 2.14 Å.", "It moves C atoms by up to 1.2 Å, so the values are of a face that has rearranged, and may no longer end as it was cut.", "Another cut of this face gives 2.5 J/m²."]}, "run_times": {"this_property": ["The learned potential PET-OMat, first guess at the structure, which DFT may not use (24 atoms): 9 s on 4 vCPUs (Intel Xeon).", "The learned potential PET-OMat, screening and relaxations of candidate slabs, 4 runs: from 54 s (at most 112 atoms, 1 face) to 2.9 min (at most 200 atoms, 3 faces) on 16 vCPUs, summing to 7.1 min.", "r²SCAN relaxation in a fixed cell, 5 runs (cell with vacuum): from 4.6 min (72 atoms, 16 k-points, 6 steps) to 29 min (96 atoms, 16 k-points, 7 steps) on 16 vCPUs (AMD EPYC), summing to 58 min.", "r²SCAN single point, 9 runs: from 32 s (24 atoms, 640 k-points) to 9.0 min (96 atoms, 36 k-points, cell with vacuum) on 16 vCPUs, summing to 24 min.", "Together these used 24 vCPU-hours.", "These runs were for 5 cuts of its faces together."]}}